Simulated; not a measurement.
{"formula": "CoNi3Ga4", "space_group": "I4/mmm", "property": "Bader charges", "method": {"name": "r²SCAN, with Bader's analysis of the density", "program": "our DFT code", "known_error": "In our tests on over 100 crystals, our DFT code's and VASP's mean charges of an element differed by 0.01 e in the median, and by about 0.3 e at most, in perchlorates, where our DFT code's match a calculation with all the electrons."}, "notes": ["A Bader charge is not an oxidation state: in a salt it's usually smaller, and in an alloy it also counts how the atoms share the space.", "Our own script averages the atoms' charges, and gives any maximum of the density on a bond between two like atoms of a non-metal or metalloid to those atoms.", "Electrons between the atoms, as in an electride, count as an atom's unless the density has a maximum there.", "The remaining notes are on the crystal's structure and ground state.", "r²SCAN puts the magnetic metals Cr, Fe and Co too low in energy beside many of their compounds, so one that has been made can seem unstable, most of all where that element is among its competing phases.", "r²SCAN can give a metal moments that are too large, or that the real one lacks, and can choose the wrong order."], "structure": {"cell": {"a": 4.062, "c": 11.583}, "sites": [["Co", "2a", 0, 0, 0], ["Ni", "2b", 0, 0, 0.5], ["Ni", "4e", 0, 0, 0.2475], ["Ga", "8g", 0, 0.5, 0.1251]], "relaxed_in": "r²SCAN", "starting_structure": "a calculated one from the Alexandria database"}, "values": {"mean_charges_e": {"Co": -0.21, "Ni": -0.36, "Ga": 0.32}, "mean_basin_volumes_Å3": {"Co": 11.9, "Ni": 12.1, "Ga": 11.8}}, "ground_state": {"method": "r²SCAN", "program": "our DFT code", "energy_above_hull_meV_per_atom": 46, "magnetic_order": "antiferromagnetic"}, "run_times": {"this_property": ["Our DFT code, r²SCAN single point with Bader charges (16 atoms, 432 k-points, spin-polarised): 34 s on 16 vCPUs (AMD EPYC)."]}}